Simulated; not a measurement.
{"formula": "Nb3Ga2", "space_group": "P4/mbm", "property": "electron–phonon coupling and superconductivity", "method": {"name": "Harmonic phonons and their coupling to the electrons by linear response in r²SCAN, without spin–orbit coupling, and then the isotropic Eliashberg equations, with an assumed μ* of 0.13, the conventional value (arXiv:cond-mat/9604124), which we take at the phonons' root mean square energy", "program": "dft", "known_error": "In our tests on 39 superconductors it gave 0.3 to 5.5 times the measured transition temperature, and typically 1.3 times, on 20 its λ was typically 1.5 times the value inferred from experiment, and a few metals that hardly superconduct, or don't, got transitions of up to 12 K."}, "notes": ["The mesh of phonons stands for a supercell 12 Å wide. The electrons' smearing of 0.4 eV, with which the phonons were calculated, can hide a weak charge-density wave. For the sums over the Fermi surface, the phonons and their coupling were interpolated onto a much denser mesh.", "A transition temperature of zero means that none was found down to 0.1 K."], "structure": {"cell": {"a": 6.904, "c": 3.511}, "sites": [["Nb", "2a", 0, 0, 0], ["Nb", "4h", 0.1758, 0.6758, 0.5], ["Ga", "4g", 0.3746, 0.8746, 0]], "relaxed_in": "r²SCAN", "starting_structure": "a measured one from the Crystallography Open Database"}, "values": {"electron_phonon_coupling_lambda": 0.22, "lambda_by_the_element_that_moves": {"Nb": 0.15, "Ga": 0.08}, "three_lowest_branches_share_of_lambda_percent": 19, "most_strongly_coupled_share_of_the_zone_that_gives_half_of_lambda_percent": 37, "superconducting_temperature_K": 0.0, "superconducting_temperature_at_other_mu_star_K": {"0.10": 0, "0.16": 0}, "superconducting_temperature_anisotropic_K": 0.0, "sommerfeld_coefficient_with_phonon_enhancement_mJ_per_K2_per_mol_of_formula_units": 5.4, "states_of_both_spins_at_fermi_level_per_eV_per_atom": 0.37, "plasma_energy_eV": 3.7, "root_mean_square_fermi_speed_1e6_m_per_s": 0.49, "coupling_weighted_logarithmic_mean_phonon_energy_meV": 19, "coupling_weighted_root_mean_square_phonon_energy_meV": 22, "lambda_times_mean_square_phonon_energy_meV2": 110, "phonon_energy_below_which_half_of_lambda_lies_meV": 19, "highest_phonon_energy_meV": 39}, "ground_state": {"method": "r²SCAN", "program": "dft", "energy_above_hull_meV_per_atom": 0, "magnetic_order": "none"}, "notes_on_the_results": {"notes": ["With an eighth of the points on the mesh for the Fermi surface, λ comes out 2% higher. The full mesh's density of states is within 3% of the converged one. The phonons' own mesh wasn't refined. At q = (0.5, 0, 0) and q = (0.5, 0, 0.5) in the reciprocal axes of the cell that is given, where a distortion would double the primitive cell, the phonons are merely interpolated, so an instability there could be missed."]}, "run_times": {"this_property": ["r²SCAN single point, 2 runs (10 atoms): 6 s (72 k-points) and 14 s (504 k-points) on 4 vCPUs (AMD EPYC).", "r²SCAN relaxation (10 atoms, 216 k-points, 3 steps): 15 s on 4 vCPUs (AMD EPYC).", "r²SCAN DFPT electron–phonon coupling with its ground state, Boltzmann resistivity and Eliashberg equations (10 atoms, 216 k-points, 8-point q-mesh, 4,096-point fine k- and q-mesh): 24 min on 60 vCPUs (Intel Xeon).", "Together these used 24 vCPU-hours."]}}